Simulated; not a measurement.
{"formula": "Y2In2Al", "space_group": "P4/mbm", "property": "electric field gradients and quadrupole couplings", "method": {"name": "r²SCAN", "program": "dft", "known_error": "In our tests on 74 crystals, 83 quadrupole couplings of various elements lay typically 10% from the measured ones, and within 25% four times in five, though small ones can be far off."}, "notes": ["The gradients are for atoms at rest. Vzz is the tensor's principal value of largest size. A coupling is the size of eQVzz/h, for the isotope's tabulated quadrupole moment Q (Stone, IAEA, INDC(NDS)-0833, 2021).", "Spin–orbit coupling is left out, which can move the gradients at and beside In. In our tests it moved some heavy elements' by next to nothing, and Bi's in Bi₂Se₃ by over half."], "caution": "Some of these results are doubtful; see the notes after them.", "structure": {"cell": {"a": 7.327, "c": 4.716}, "sites": [["Y", "4g", 0.17, 0.67, 0], ["In", "4h", 0.3628, 0.8628, 0.5], ["Al", "2b", 0, 0, 0.5]], "relaxed_in": "r²SCAN", "starting_structure": "a calculated one from the Alexandria database"}, "values": {"sites": {"Y": {"Vzz_1e21_V_per_m2": -5.81, "asymmetry": 0.53}, "In": {"Vzz_1e21_V_per_m2": -13.6, "asymmetry": 0.43, "isotope": "115In", "quadrupole_coupling_size_MHz": 254, "highest_NQR_line_MHz": 41.8}, "Al": {"Vzz_1e21_V_per_m2": -0.22, "asymmetry": 0.0, "Vzz_axis": "along c", "isotope": "27Al", "quadrupole_coupling_size_MHz": 0.773, "highest_NQR_line_MHz": 0.232}}}, "ground_state": {"method": "r²SCAN", "program": "dft", "energy_above_hull_meV_per_atom": 78, "magnetic_order": "none"}, "notes_on_the_results": {"notes": ["At Al, a coarser mesh of k-points changes the gradient by 13%.", "By Löwdin's projections, Al's p orbital along the axis of Vzz holds 0.88 electrons, and the two across it 0.72 each on average. These counts move charge from anions to cations, so they compare only between sites with like neighbours, and to about 0.03 electron. In our tests an imbalance of under 0.2 electron followed the gradient poorly.", "At Y and In, a coarser mesh of k-points may change the gradient by up to a quarter, or by 0.04 × 10²¹ V/m² where it is small."]}, "run_times": {"this_property": ["r²SCAN single point with electric field gradients (10 atoms, 1,536 k-points): 19 s on 16 vCPUs (Intel Xeon).", "r²SCAN single point with electric field gradients (10 atoms, 720 k-points): 42 s on 4 vCPUs (Intel Xeon).", "r²SCAN single point (10 atoms, 350 k-points): 30 s on 4 vCPUs (Intel Xeon).", "Together these used 9.9 vCPU-minutes."]}}